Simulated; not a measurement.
{"material": "amorphous Si₂₁Te₄₉Se₃₀", "nominal_atomic_percent": {"Se": 30.0, "Si": 21.0, "Te": 49.0}, "how_its_cells_were_made": "A learned potential (a NEP) cooled 6 melts of about 100 atoms (starting temperature 1200 K) at 0.7 K/ps, under 0.3 GPa, and another, PET-MAD, annealed them. VASP, in r²SCAN+rVV10 without spin, then relaxed each glass's atoms and volume at 0 K. The melts were cooled under a load, which was chosen to bring six trial glasses near their measured densities. So fast a quench leaves more disorder than a real glass has, and the composition may really crystallise or unmix.", "cell": "Number 2 of 6. One cell's values scatter about the glass's.", "atoms_in_the_cell": {"Se": 30, "Si": 21, "Te": 49}, "structure": {"method": "A learned potential's quench, last relaxed in r²SCAN+rVV10 by our DFT code.", "cubic_cell_side_angstrom": 15.219, "positions_angstrom": {"Se": [[14.1, 11.95, 5.25], [12.81, 1.69, 12.82], [1.37, 14.23, 6.88], [7.1, 12.78, 13.79], [2.24, 12.55, 14.74], [11.28, 14.27, 9.91], [4.57, 4.59, 8.5], [1.04, 4.16, 9.85], [12.97, 0.07, 7.01], [14.09, 12.14, 8.99], [14.91, 0.51, 9.98], [10.55, 2.55, 8.74], [13.44, 4.74, 7.41], [7.03, 2.06, 9.53], [4.98, 14.28, 1.26], [0.85, 8.81, 4.87], [8.04, 3.91, 6.41], [9.83, 15.0, 13.18], [6.41, 10.81, 1.64], [13.36, 13.4, 12.61], [1.97, 12.77, 11.26], [4.01, 9.99, 13.23], [1.58, 6.48, 7.29], [0.91, 0.6, 13.56], [4.45, 15.11, 12.97], [5.09, 1.52, 6.27], [8.77, 13.81, 1.51], [1.91, 10.82, 7.38], [2.31, 8.15, 10.41], [12.47, 14.63, 0.69]], "Si": [[13.38, 14.31, 9.04], [14.41, 0.17, 12.16], [9.19, 13.3, 14.54], [10.97, 0.39, 8.09], [8.53, 2.14, 7.8], [8.44, 10.27, 2.6], [15.1, 5.75, 8.66], [6.48, 2.9, 5.09], [0.18, 12.3, 7.12], [2.05, 11.16, 12.92], [6.75, 12.95, 0.84], [2.91, 12.59, 6.28], [12.05, 14.96, 13.7], [0.48, 7.79, 11.73], [5.08, 2.36, 8.39], [0.53, 10.91, 4.03], [0.05, 8.14, 2.84], [2.38, 14.12, 13.07], [4.07, 8.15, 11.86], [2.33, 4.42, 7.97], [12.47, 1.58, 1.48]], "Te": [[7.48, 1.26, 3.45], [13.08, 6.94, 3.03], [1.01, 0.67, 2.37], [10.44, 9.08, 10.24], [11.04, 10.38, 7.73], [3.78, 2.05, 11.81], [9.41, 3.94, 2.73], [8.78, 10.95, 11.5], [11.59, 3.58, 4.42], [4.16, 3.15, 0.34], [7.08, 5.77, 12.84], [8.92, 15.12, 6.73], [5.23, 13.09, 6.97], [5.15, 10.45, 9.14], [7.27, 12.26, 9.72], [14.77, 4.18, 5.29], [15.08, 9.88, 13.02], [1.67, 2.68, 6.23], [12.29, 7.5, 0.4], [8.0, 8.91, 14.25], [10.75, 3.15, 0.42], [14.68, 2.75, 1.29], [5.66, 14.32, 3.76], [10.84, 10.6, 1.75], [7.33, 3.05, 12.89], [4.74, 8.76, 3.93], [6.06, 8.14, 10.33], [13.34, 5.41, 14.15], [10.6, 8.02, 6.54], [8.42, 7.82, 3.21], [15.02, 10.38, 1.68], [1.56, 6.29, 2.05], [0.76, 5.84, 13.3], [5.53, 4.73, 3.65], [10.89, 11.41, 14.35], [13.86, 7.47, 10.01], [10.1, 7.64, 13.0], [6.89, 10.34, 6.4], [2.67, 12.24, 3.77], [7.87, 7.64, 6.76], [7.78, 6.72, 0.7], [4.21, 6.01, 13.21], [4.74, 6.59, 5.58], [3.91, 7.59, 1.52], [11.8, 0.94, 3.81], [8.89, 11.45, 4.74], [6.91, 2.48, 0.3], [3.05, 2.46, 2.81], [3.25, 0.95, 9.34]]}}, "density": {"method": "The volume that VASP's r²SCAN+rVV10 gave after the learned potential's quench.", "known_error": "It was about 4% under the measured density in 32 chalcogenide glasses and films.", "g_per_cm3": 4.34}, "thermal_conductivity": {"method": "Calculated by the harmonic theory of Allen and Feldman, in r²SCAN+rVV10 without spin, by our plane-wave PAW DFT code. That relaxed the cell's atoms again at its volume, to 0.003 eV/Å, and found its force constants by perturbation theory, at 300 eV and Γ. They were interpolated to 4×4×4 wavevectors. The long-ranged forces of the Born charges are left out in this cell, where the filled and empty levels at that k-point, which may be a defect's, lie within 0.5 eV, and the levels there are smeared by 0.05 eV. A mode's diffusivity sums its couplings to the others by the heat flux, and we gave that sum's delta function a Gaussian's standard deviation of 0.35 meV, which is four spacings of the lower half of the modes. The modes have Bose–Einstein statistics, and the structure is frozen at every temperature. Anharmonicity, the long free paths of sound waves, any electrons' heat and a film's interfaces are left out.", "known_error": "It usually reads low, and it failed its check on changes. For about 35 chalcogenide glasses and films at room temperature, it gave a median of about 0.75 of the measured value, and 0.6 to 1.15 for eight in ten. Most bulk selenides read about 0.7, as did Ge₂Sb₂Te₅, the best-measured film, while one laboratory's films and two Te-rich glasses mostly read high. It followed the changes among bulk Ge–Ga–Se glasses, but among like tellurides it did worse than assuming none. Other temperatures are unchecked, and many such glasses soften or crystallise below 600 K.", "cautions": ["Some of these results are doubtful; see the notes after them."], "at_300_k_w_per_m_k": 0.11, "along_x_y_and_z_at_300_k_w_per_m_k": [0.123, 0.0818, 0.124], "by_temperature_w_per_m_k": {"100 K": 0.101, "150 K": 0.105, "200 K": 0.108, "250 K": 0.109, "300 K": 0.11, "400 K": 0.11, "500 K": 0.111, "600 K": 0.111}, "notes_on_the_results": {"cautions": ["In this cell, some interpolated modes away from Γ are imaginary, and are left out."]}}, "run_times": ["r²SCAN+rVV10 relaxation, perturbation theory and Allen–Feldman sums in our DFT code (100 atoms): 2,747 s on 16 vCPUs (AMD EPYC)."]}